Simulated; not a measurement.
{"formula": "HfGe2O6", "space_group": "C2/c", "property": "surface energy and band edges", "of": {"face": "(1 0 0)", "termination": "O, with Ge at 0.65 Å, O at 2.12 Å and O at 2.41 Å beneath it as cut"}, "method": {"name": "r²SCAN on a slab, with HSE06 for the band edges that are marked so", "program": "dft", "known_error": "In our tests on ten faces, ionisation energies were on average 0.4 eV off in HSE06 and 0.8 in r²SCAN, and up to 1.1 and 1.7 too low (MgO), and seven faces' affinities 0.3 and 0.4 eV off on average, and up to 0.9 and 1.2; the surface energy is untested."}, "notes": ["The band edges are the crystal's own, and leave out the face's states in the gap.", "The cut isn't flat, but goes round some atoms.", "The cut breaks 7.6 Ge–O (1.73 Å) bonds per nm², for the two new faces together.", "The slab is bare and stoichiometric. A learned potential (PET-OMat) chose its cut and starting positions, from which r²SCAN relaxed it, with its middle held. A reconstruction may have been missed.", "The values leave out spin–orbit coupling.", "The remaining notes are on the crystal's structure and ground state.", "The gap in r²SCAN is typically 20 to 30% too narrow, by our tests."], "caution": "Some of these results are doubtful; see the notes after them.", "values": {"surface_energy_J_per_m2": 0.95, "ionisation_energy_eV": 8.53, "electron_affinity_eV": 3.79, "ionisation_energy_hse06_eV": 9.42, "electron_affinity_hse06_eV": 3.46, "gap_at_face_eV": 4.37, "filled_surface_states_above_valence_top_eV": 0.37, "tensile_surface_stress_averaged_over_directions_N_per_m": -0.6, "outer_atoms_move_out_from_slab_middle_A": {"O": 0.05}}, "structure": {"cell": {"a": 10.187, "b": 9.296, "c": 5.649, "beta": 109.46}, "sites": [["Hf", "4e", 0, 0.107, 0.25], ["Ge", "8f", 0.2012, 0.417, 0.2505], ["O", "8f", 0.1147, 0.0627, 0.6298], ["O", "8f", 0.134, 0.4913, 0.953], ["O", "8f", 0.1456, 0.2405, 0.2303]], "relaxed_in": "r²SCAN", "starting_structure": "a calculated one from the Alexandria database", "slab": {"atoms": 90, "thickness_A": 24.0, "surface_cell": {"a": 5.65, "b": 9.3, "gamma": 90.0}}}, "ground_state": {"method": "r²SCAN", "program": "dft", "energy_above_hull_meV_per_atom": 63, "magnetic_order": "none"}, "notes_on_the_results": {"notes": ["Relaxing forms new Ge–O bonds of 1.74 Å in place of severed ones.", "It moves O atoms by up to 1.3 Å, so the values are of a face that has rearranged, and may no longer end as it was cut.", "Another cut of this face gives 0.84 J/m², as the mean of its two sides."]}, "run_times": {"this_property": ["The learned potential PET-OMat, first guess at the structure, which DFT may not use (18 atoms): 10 s on 4 vCPUs (AMD EPYC).", "The learned potential PET-OMat, screening and relaxations of candidate slabs, 4 runs: from 2.7 min (at most 128 atoms, 1 face) to 13 min (at most 128 atoms, 14 faces) on 16 vCPUs, summing to 25 min.", "r²SCAN relaxation in a fixed cell, 8 runs (cell with vacuum): from 12 s (36 atoms, 9 k-points, 6 steps) to 59 s (90 atoms, 6 k-points, 7 steps) on 16 vCPUs (AMD EPYC), summing to 4.5 min.", "r²SCAN single point, 12 runs (cell with vacuum): from 10 s (54 atoms, 6 k-points) to 64 s (90 atoms, 12 k-points) on 16 vCPUs (AMD EPYC), summing to 5.6 min.", "r²SCAN single point, 2 runs (36 atoms, 6 k-points, cell with vacuum): 23 to 26 s each on 4 vCPUs (AMD EPYC).", "r²SCAN single point, 5 runs: from 11 s (18 atoms, 48 k-points) to 2.8 min (54 atoms, 12 k-points, cell with vacuum) on 4 vCPUs, summing to 4.6 min.", "r²SCAN single point with band energies, 5 runs (cell with vacuum): from 52 s (54 atoms, 12 k-points, bands at 29 k-points) to 1.7 min (90 atoms, 12 k-points, bands at 18 k-points) on 16 vCPUs (AMD EPYC), summing to 6.1 min.", "r²SCAN single point with band energies, 2 runs (18 atoms, bands at 1 k-point): 10 s (24 k-points) and 10 s (36 k-points) on 4 vCPUs (AMD EPYC).", "HSE06 single point, 6 runs: from 14 s (18 atoms, 24 k-points) to 1.9 min (54 atoms, 6 k-points, cell with vacuum) on 16 vCPUs (AMD EPYC), summing to 6.0 min.", "r²SCAN relaxation in a fixed cell, 2 runs (54 atoms, 6 k-points, cell with vacuum): 63 s (7 steps) and 68 s (6 steps) on 4 vCPUs.", "Together these used 13 vCPU-hours.", "These runs were for 5 cuts of its faces together."]}}